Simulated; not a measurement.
{"material": "GaN with Y on 8.33% of the cation sites, as a (0001) film at +3% biaxial strain", "series": ["GaN with 4 X on cation sites, in a cell of 48 formula units, as a film at +3% strain: the element X changes", "Wurtzites with 4 Y on cation sites, in a cell of 48 formula units, as a film at +3% strain: the host changes", "GaN with 4 Y on cation sites, in a cell of 48 formula units, as a film: the strain changes", "GaN with n Y on cation sites, in a cell of 48 formula units, as a film at +3% strain: the number n changes"], "method": "Plane-wave PAW DFT in our DFT code, with static nuclei, in a neutral periodic cell of 48 formula units, Ga44Y4N48. Structures were searched with the learned potential PET-MAD, which also proposed the steps, and relaxed on r²SCAN+rVV10's forces at the k-point (¼, ¼, ¼). Values in r²SCAN, PBEsol and LDA are each relaxed again in that functional, on its own lattice, and HSE06's are single points on the r²SCAN+rVV10 structures. Energies, gaps and charges are taken on four k-points that include Γ, after a search for lower electronic states, which also tries spin in the main method, and in the others if the gap is narrow. A gap is between the last filled and the first empty level there, a defect's included. The smooth cutoff is centred at 570 eV, or 510 eV in HSE06. The film is a bulk cell with no surfaces, whose plane is held at this strain from the same composition's stress-free wurtzite phase (positive is tensile). Its height is free. The cations are in one fixed quasi-random arrangement. Coordinations are Hoppe's effective ones, with their weighted bond lengths. The layered structure is the wurtzite's own cell, relaxed with each column's mean buckling held at zero, so it needn't be a minimum. Two cells' levels are lined up by the mean electrostatic potential at their N atoms. There is no vibrational, surface or interface energy.", "known_errors": ["The checks against measurements give mean differences, for r²SCAN+rVV10 unless another method is named. Our marks were set beforehand. A value's is in brackets, and changes between compositions or stresses have to be within 50% of their size, with 80% going the right way.", "The lattice constant a, against AlScN and GaScN films: 0.8% off on 13 values (mark 1%); the changes are 31% off; 9 of 9 go the right way. This met our marks.", "The ratio c/a, against AlScN, AlBN, GaScN and ZnMgO films: 0.9% off on 20 values (mark 1.5%); the changes are 33% off; 12 of 12 go the right way. This met our marks.", "The HSE06 gap, against AlScN, AlBN, AlYN and ZnMgO films: 12% off on 13 values (mark 10%); the changes are 39% off; 7 of 8 go the right way. This missed our marks.", "The dopant's share past which rock salt is lower than wurtzite, against where it first appears in films: 33% off on 4 values (mark 25%). This missed our marks. It's 49% against 35 to 40% in AlScN, 37% against 58% in ZnMgO, and 19% against 30% in AlCrN.", "Other dopants weren't checked, nor the effects of vacancies or strain.", "VASP's r²SCAN+rVV10 differs by 1% on 7 energies (of 339 meV per formula unit on average).", "In undoped crystals, on 33 energies (of 350 meV per formula unit on average), the differences from the RPA are 3% for r²SCAN+rVV10, 5% for r²SCAN, 9% for PBEsol, 6% for LDA and 4% for HSE06.", "A doped cell's stress-free phases are searched twice, the second time harder. So a lower form may remain.", "Another quasi-random arrangement of the dopants changed 36 energies between phases by 5% on average, and 27 meV per formula unit at most."], "energy_over_the_wurtzite_phase_meV_per_formula_unit": {"layered hexagonal (held flat)": {"r²SCAN+rVV10": 373.5, "r²SCAN": 376.9, "PBEsol": 351.9, "LDA": 366.8, "HSE06": 381.5, "methods_agree_on_the_sign": "yes"}}, "lowest_of_these": {"r²SCAN+rVV10": "wurtzite", "r²SCAN": "wurtzite", "PBEsol": "wurtzite", "LDA": "wurtzite", "HSE06": "wurtzite"}, "changes": {"from": "GaN with Y on 8.33% of the cation sites, as a (0001) film at 0% biaxial strain", "the layered hexagonal (held flat) phase's energy over the wurtzite phase's, in meV per formula unit": {"r²SCAN+rVV10": -134.3, "r²SCAN": -122.2, "PBEsol": -129.0, "LDA": -139.0, "HSE06": -124.1, "methods_agree_on_the_sign": "yes"}, "the wurtzite phase's gap, in eV": {"r²SCAN+rVV10": -0.44, "r²SCAN": -0.43, "PBEsol": -0.42, "LDA": -0.43, "HSE06": -0.45, "methods_agree_on_the_sign": "yes"}, "the wurtzite phase's last filled and first empty levels, in eV": {"HSE06": [0.2, -0.25]}}, "phases": {"wurtzite": {"search": "PET-MAD relaxed 17 starts, of which 17 kept this phase, and r²SCAN+rVV10 refined 1.", "r²SCAN+rVV10": {"a_A": 3.329, "c_A": 5.111, "c_over_a": 1.535, "mean_u": 0.3883, "least_and_most_buckling_of_a_column_A": [0.41, 0.61], "volume_per_cation_site_A3": 24.52, "by_element": {"Ga": {"coordination": 4.0, "bond_A": 1.98, "bader_charge_e": 1.64}, "Y": {"coordination": 4.1, "bond_A": 2.24, "bader_charge_e": 2.02}, "N": {"coordination": 3.9, "bond_A": 1.989, "bader_charge_e": -1.67}}, "mean_stress_in_the_plane_GPa": 10.5}, "r²SCAN": {"a_A": 3.336, "c_A": 5.124}, "PBEsol": {"a_A": 3.333, "c_A": 5.118}, "LDA": {"a_A": 3.302, "c_A": 5.071}, "gap_eV": {"r²SCAN+rVV10": 1.91, "r²SCAN": 1.91, "PBEsol": 1.48, "LDA": 1.7, "HSE06": 2.76}}, "layered hexagonal (held flat)": {"r²SCAN+rVV10": {"a_A": 3.329, "c_A": 4.793, "c_over_a": 1.44, "mean_u": 0.5, "least_and_most_buckling_of_a_column_A": [0.0, 0.0], "volume_per_cation_site_A3": 22.99, "by_element": {"Ga": {"coordination": 3.4, "bond_A": 1.924, "bader_charge_e": 1.69}, "Y": {"coordination": 4.5, "bond_A": 2.213, "bader_charge_e": 2.0}, "N": {"coordination": 3.3, "bond_A": 1.932, "bader_charge_e": -1.71}}, "mean_stress_in_the_plane_GPa": -3.9}, "r²SCAN": {"a_A": 3.336, "c_A": 4.829}, "PBEsol": {"a_A": 3.333, "c_A": 4.798}, "LDA": {"a_A": 3.302, "c_A": 4.75}, "gap_eV": {"r²SCAN+rVV10": 1.85, "r²SCAN": 1.81, "PBEsol": 1.39, "LDA": 1.65, "HSE06": 2.66}, "last_filled_and_first_empty_levels'_shifts_from_the_wurtzite_phase_eV": {"HSE06": [0.39, 0.28]}}}, "r²SCAN+rVV10_structure_of_the_wurtzite_phase": {"cell_A": [[9.986, 0.0, 0.0], [0.0, 11.53, 0.0], [0.0, 0.0, 10.222]], "fractional_positions": {"Ga": "0.9995 0.0024 0.0002; 0.1652 0.2504 0.9986; 0.0011 0.1663 0.2518; 0.1550 0.4134 0.2474; 0.9933 0.9995 0.5022; 0.1598 0.2522 0.5023; 0.9998 0.1674 0.7504; 0.1636 0.4199 0.7532; 0.9986 0.5006 0.0005; 0.1646 0.7496 0.9998; 0.0031 0.6676 0.2520; 0.1568 0.9152 0.2473; 0.9928 0.4976 0.5020; 0.1579 0.7544 0.5026; 0.0001 0.6659 0.7501; 0.1637 0.9169 0.7556; 0.3320 0.0005 0.0054; 0.5003 0.2472 0.0038; 0.3296 0.1738 0.2486; 0.5089 0.4057 0.2537; 0.5067 0.2434 0.4988; 0.3313 0.1596 0.7537; 0.3323 0.5009 0.0110; 0.4936 0.7539 0.9952; 0.3282 0.6824 0.2496; 0.5036 0.9198 0.2476; 0.5074 0.7536 0.5060; 0.3269 0.6694 0.7512; 0.5001 0.9173 0.7538; 0.6686 0.0002 0.0001; 0.8346 0.2483 0.0008; 0.6702 0.1631 0.2505; 0.8360 0.4091 0.2515; 0.6749 0.9972 0.5011; 0.8337 0.2484 0.5012; 0.6689 0.1591 0.7509; 0.8394 0.4163 0.7522; 0.6681 0.4921 0.0012; 0.8416 0.7545 0.9988; 0.8393 0.9207 0.2512; 0.6793 0.5008 0.5037; 0.8342 0.7503 0.5040; 0.6731 0.6702 0.7556; 0.8360 0.9173 0.7514", "Y": "0.3322 0.9991 0.4851; 0.4997 0.4138 0.7397; 0.3274 0.5052 0.4714; 0.6670 0.6675 0.2353", "N": "0.0000 0.0049 0.1906; 0.1634 0.2508 0.1892; 0.9982 0.1637 0.4442; 0.1397 0.4078 0.4359; 0.0001 0.0018 0.6946; 0.1672 0.2507 0.6956; 0.0000 0.1671 0.9417; 0.1665 0.4178 0.9474; 0.9956 0.5016 0.1912; 0.1625 0.7508 0.1900; 0.9979 0.6629 0.4447; 0.1411 0.9103 0.4362; 0.0000 0.4998 0.6943; 0.1624 0.7535 0.6949; 0.0008 0.6656 0.9411; 0.1653 0.9169 0.9481; 0.3299 0.0031 0.2036; 0.5014 0.2435 0.1947; 0.3308 0.1895 0.4373; 0.5226 0.4081 0.4509; 0.3299 0.9950 0.7041; 0.5003 0.2246 0.6884; 0.3322 0.1663 0.9467; 0.4961 0.4152 0.9582; 0.3333 0.5017 0.2107; 0.4812 0.7632 0.1829; 0.3326 0.6974 0.4394; 0.5244 0.9102 0.4371; 0.3147 0.5103 0.6908; 0.5009 0.7497 0.6996; 0.3305 0.6661 0.9444; 0.4999 0.9202 0.9450; 0.6705 0.9994 0.1908; 0.8362 0.2455 0.1929; 0.6716 0.1615 0.4418; 0.8343 0.4130 0.4429; 0.6699 0.9953 0.6939; 0.8325 0.2493 0.6934; 0.6675 0.1663 0.9434; 0.8353 0.4138 0.9432; 0.6703 0.4783 0.1903; 0.8548 0.7618 0.1881; 0.6691 0.6653 0.4540; 0.8347 0.9147 0.4432; 0.6880 0.5097 0.6948; 0.8370 0.7531 0.6966; 0.6679 0.6668 0.9541; 0.8348 0.9188 0.9421"}}, "run_times": ["one phase's search with PET-MAD, and its r²SCAN+rVV10 relaxations in our DFT code (96 atoms): 141 s on 4 vCPUs (AMD EPYC).", "one phase's search with PET-MAD, and its r²SCAN+rVV10 relaxations in our DFT code (96 atoms): 112 s on 8 vCPUs (AMD EPYC).", "one phase's r²SCAN+rVV10 relaxations in our DFT code as a clamped film, with starts and steps from PET-MAD (96 atoms): 197 s on 8 vCPUs (Intel Xeon).", "one route's r²SCAN+rVV10 relaxations and elastic bands in our DFT code, with starts and steps from PET-MAD (96 atoms): 719 s on 8 vCPUs (Intel Xeon).", "r²SCAN+rVV10 single points in our DFT code, with a search for lower electronic states and Bader charges (96 atoms): 1,061 s on 8 vCPUs (AMD EPYC).", "the phases, bands and saddle relaxed again in r²SCAN, in our DFT code, with steps from PET-MAD (96 atoms): 1,068 s on 8 vCPUs (AMD EPYC).", "r²SCAN single points in our DFT code, with a search for lower electronic states (96 atoms): 202 s on 8 vCPUs (Intel Xeon).", "the phases, bands and saddle relaxed again in PBEsol, in our DFT code, with steps from PET-MAD (96 atoms): 728 s on 8 vCPUs (AMD EPYC).", "PBEsol single points in our DFT code, with a search for lower electronic states (96 atoms): 79 s on 8 vCPUs (Intel Xeon).", "the phases, bands and saddle relaxed again in LDA, in our DFT code, with steps from PET-MAD (96 atoms): 667 s on 8 vCPUs (AMD EPYC).", "LDA single points in our DFT code, with a search for lower electronic states (96 atoms): 65 s on 8 vCPUs (AMD EPYC).", "HSE06 single points in our DFT code, with a search for lower electronic states (96 atoms): 591 s on 16 vCPUs (AMD EPYC)."]}